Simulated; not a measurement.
{"formula": "NaOs(PO4)2", "space_group": "C2/m", "property": "magnetic ground state among collinear orders", "method": {"name": "r²SCAN", "program": "dft", "known_error": "On insulators without a U in our tests, it told rightly whether a magnet has a net moment or is an antiferromagnet in 124 of 135, missed measured ordered moments by 0.4 μB on average, and gave an order to 9 of 22 that really have none. Its competing phases and elements may have used any of our builds. Put on one zero, their energies agreed within 0.13 meV per atom in nine of ten, but about one magnetic run in fifty ended in another state."}, "notes": ["The moments are spins alone, and a site's is that within a sphere whose radius is about 0.4 of its atom's shortest bond. That holds only a third to three quarters of a 4d or 5d ion's spin.", "A label such as O1 counts that element's sites, in the structure's order.", "The values with spin–orbit coupling rest on a further run, with no atom moved and the spins started along c. All the others leave it out.", "The magnetic orders were compared without spin–orbit coupling, which is strong on Os, and can change which is lowest."], "caution": "Some of these results are doubtful; see the notes after them.", "values": {"magnetic_order": "antiferromagnetic", "kind_of_order_is_decided_in_this_method": true, "net_moment_μB_per_formula_unit": 0.0, "site_moments_μB": {"Os": [1.3, -1.3], "O1": [0.11, -0.11], "O3": [0.07, -0.07]}, "with_spin_orbit": {"sizes_of_spin_moments_μB": {"Os": 1.24}}, "without_it_on_the_same_k_points": {"sizes_of_spin_moments_μB": {"Os": 1.3}}, "list_of_orders": [{"order": "the ground state's order (spins opposed in half of the Os–Os pairs at 4.78 Å and none at 7.30 Å)", "energy_meV_per_magnetic_atom": -60}, {"order": "spins opposed in half of the Os–Os pairs at 4.78 Å and all at 7.30 Å", "energy_meV_per_magnetic_atom": -60}, {"order": "spins opposed in all of the Os–Os pairs at 4.78 Å and none at 7.30 Å", "energy_meV_per_magnetic_atom": -17.8}, {"order": "spins opposed in all of the Os–Os pairs at 4.78 Å and all at 7.30 Å", "energy_meV_per_magnetic_atom": -17.8}, {"order": "parallel spins", "energy_meV_per_magnetic_atom": 0}]}, "structure": {"cell": {"a": 8.021, "b": 5.215, "c": 7.297, "beta": 90.13}, "sites": [["Na", "2a", 0, 0, 0], ["Os", "2c", 0, 0, 0.5], ["P", "4i", 0.3544, 0, 0.2825], ["O", "4i", 0.2357, 0, 0.4515], ["O", "4i", 0.2757, 0, 0.1004], ["O", "8j", 0.0301, 0.2597, 0.6903]], "relaxed_in": "r²SCAN", "starting_structure": "a calculated one from the Alexandria database"}, "ground_state": {"method": "r²SCAN", "program": "dft", "energy_above_hull_meV_per_atom": 35}, "notes_on_the_results": {"notes": ["By their coarse meshes of k-points, the list's energies can be several meV off.", "Spins are opposed in half of the Os–Os pairs at 4.78 Å and in all at 5.21 Å. The spins form alternating (110) layers, 4.4 Å apart.", "This is the lowest state found from seven collinear starts. The list's distances and energies, per Os, are from rougher runs with fewer k-points, on the structure relaxed from parallel spins. With the two compared states relaxed and with the full k-points, this state lies 62 meV per Os below parallel spins. The list leaves out further states, from −0.1 up.", "In its magnetic order, a distortion strains the crystal by up to 0.2% and shifts atoms by up to 0.03 Å, which is averaged out in the structure that is given.", "Without a U, the gap in r²SCAN of a compound with moments on an open d shell can be several times too narrow."]}}